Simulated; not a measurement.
{"property": "binding of a point defect to a dislocation", "host": "ZnTe", "host_structure": "zinc-blende", "dislocation": "30° Shockley partial", "burgers_vector": "1/6⟨112⟩, 2.50 Å long", "line": "⟨110⟩", "glide_plane": "{111}", "core": "Te core", "form": "a bonding that the learned potential proposed", "defect": "Hg in place of Zn", "series": ["Substitutes for Zn, and its vacancy, at the 30° Shockley partial (Te core) in ZnTe, by defect", "Hg in place of Zn at the dislocations of ZnTe, by dislocation"], "definition": "The defect's energy in the perfect crystal less that at its best place found at the core, each over the same cell without it, so that a positive value means attraction. The defect is defined by the atoms added and removed, and may take any shape. The main value has the Fermi level at the middle of each method's own gap, and on each side the charge that HSE06 makes stable there, among those found. The cores' own bands keep their filling.", "cell": "A periodic cell of 576 atoms, 17.3 Å long along the line, has two straight dislocations of opposite sign, joined by a ribbon of intrinsic stacking fault. Each lies 21 Å from the nearest other, and the cell was strained to cancel its mean stress, except along the line. The two cores are chemically unlike, and can carry opposite charges, which shifts each one's electrostatic potential. One dislocation takes the defect.", "method": "Plane-wave PAW DFT in our DFT code, at 0 K, with no vibrations or spin–orbit coupling. Every run has a cutoff of 330 eV (the middle of its fade, and below the program's default for many elements), with our DFT code's larger frozen core for Te, and Gaussian smearing of 0.01 eV. r²SCAN relaxed the structures, at its own lattice. The values in HSE06 and a dielectric-dependent r²SCAN hybrid (12.7% exact exchange, which is 1/ε∞ in r²SCAN) are single points on those. Each supercell's energy follows our DFT code's search for lower electronic states, magnetic ones included. The reference is a perfect supercell of 576 atoms with the same length along the line. Forces are under 0.02 eV/Å, at the k-point (¼, ¼, ¼). Charged cells have Kumagai and Oba's correction, with r²SCAN's static permittivity (a mean of 10.5), and the two cells are aligned by the potential at the atoms farthest from the cores. A charge counts only where our own test finds its carriers bound to the defect, and not spread through the cell or along a core. A carrier that only a hybrid's own relaxation would trap is missed.", "search": "At the core the learned potential PET-MAD made 62 relaxations, from unlike sites and from random leaps. At each charge of the main search another learned potential relaxed 42 starts. DFT relaxed 26 structures: the lowest of those and some sites picked for their strain or bonding, and at other charges its own lowest and some with a bond opened. The perfect crystal was searched likewise, with 7 in DFT.", "known_errors": "This kind of calculation missed its small check against measurements. In Si, r²SCAN binds neutral O 44% and neutral B 90% more strongly than measured, and neutral Au 53% more weakly, though measurements average over sites. A weaker check of sites, mostly against images of nitride alloys, passed with 9 of 10: in eight cases in GaN, AlN and diamond (four from one experiment) r²SCAN puts the solute on the observed side of the core, as its size alone would, and in GaN it picks the dislocation that gathers more Al, but not the one that gathers more Mg. Binding energies in other hosts, and the charge levels, are unchecked. In 15 repeats, a cell with 1.8 times the atoms changed r²SCAN's binding by 0.025 eV (3%) on average, and by up to 0.08 eV (20%) for a charged dopant in GaAs. In 5, a longer line changed it by 0.016 eV (1%) on average. In 29 random cases, two searches from different seeds, one twice as wide and neither with exchanges of atoms, gave main values within 0.05 eV in 25. For a vacancy and an interstitial in SiC they differed by 0.6 and 0.7 eV (19 and 66%). In 6 cases the energy at some charge differed by over 0.1 eV, so the other charges and the levels are less sure. On 67 bindings in 14 semiconductors, r²SCAN in VASP differed by 0.024 eV (2%) on average, and at most by 0.18 eV (43%), for Cu in InP. That leaves out five in which VASP ended in another spin state, and those in which it gave no value. In 58 tests of r²SCAN, PBEsol and RPBE on small cells, these settings gave forces within 0.5% of those at 600 eV with the default cores.", "charge": {"at_the_core": 0, "in_the_perfect_crystal": 0}, "binding_energy_eV": {"r²SCAN": 0.19, "HSE06": 0.16, "dielectric-dependent r²SCAN hybrid": 0.18}, "by_charge": {"+3": {"r²SCAN at the core": "4 Te at 2.71–3.12 Å, 1.0 μB, but not stable while the clean core is neutral, so the core itself may hold these carriers", "r²SCAN in the perfect crystal": "not calculated"}, "+2": {"r²SCAN at the core": "4 Te at 2.74–3.01 Å, 0.0 μB, but not stable while the clean core is neutral, so the core itself may hold these carriers", "r²SCAN in the perfect crystal": "leaves holes in a band"}, "+1": {"r²SCAN at the core": "4 Te at 2.70–3.13 Å, 1.0 μB, but not stable while the clean core is neutral, so the core itself may hold these carriers", "r²SCAN in the perfect crystal": "not calculated"}, "0": {"r²SCAN at the core": "4 Te at 2.79–2.94 Å, 0.0 μB", "r²SCAN in the perfect crystal": "4 Te at 2.80 Å, 0.0 μB", "binding_eV": {"r²SCAN": 0.19, "HSE06": 0.16}}, "−1": {"r²SCAN at the core": "not calculated", "r²SCAN in the perfect crystal": "leaves electrons in a band"}, "−2": {"r²SCAN at the core": "changes the other dislocation's bonds, probably by passing carriers to it", "r²SCAN in the perfect crystal": "3 Zn + 6 Te at 2.83–3.53 Å, 0.0 μB, and metastable, as freeing carriers to a band gains 0.64 eV"}}, "charge_levels": {"about": "Transitions between the charges that count, in eV above the perfect crystal's valence edge, so with no shallow, hydrogen-like ones. HSE06 has only the charges that r²SCAN makes stable, or nearly so, in or near its gap, at the core or in the crystal. The core's are given only within the window in which the clean core stays neutral, as judged by the clean array's bands and by opening or forming a bond to trap two carriers, with like trials of one. Here it's narrowed by a deeper trap, which separate runs found by relaxing a guest's charged form without the guest.", "r²SCAN": {"crystal's_gap": 1.8, "in_the_perfect_crystal": "none found", "window": [0.48, 1.64], "at_the_core": "none found", "binding_eV_with_the_Fermi_level_at_the_window's_ends": [0.2, 0.19]}, "HSE06": {"crystal's_gap": 2.24, "in_the_perfect_crystal": "none found", "window": [0.8, 2.08], "at_the_core": "none found", "binding_eV_with_the_Fermi_level_at_the_window's_ends": [0.17, 0.16]}}, "by_place": {"about": "r²SCAN's binding at each unlike place that it relaxed, with the charge 0 there and in the perfect crystal.", "columns": ["x from the core's middle (Å)", "y", "the clean site's volume (% over the crystal's)", "nearest atoms", "binding (eV)"], "rows": [[-1.5, 3.7, 3.4, "4 Te at 2.79–2.94 Å", 0.19], [2.3, 3.8, 4.3, "4 Te at 2.81–2.90 Å", 0.17], [0.5, 0.3, -2.0, "4 Te at 2.70–2.95 Å", 0.13], [-1.1, 0.3, -2.2, "4 Te at 2.70–2.97 Å", 0.13], [-1.2, 0.2, -2.2, "4 Te at 2.69–3.06 Å", 0.02], [11.7, -10.1, 0.0, "4 Te at 2.80–2.81 Å", 0.0, "between the dislocations"]]}, "structures_in_r²SCAN": {"about": "Of the main states. Atoms are given in Å from the guest, with z along the line, and at the core y normal to {111}. The crystal's nearest neighbours are 2.65 Å apart. A Löwdin charge depends on its basis, and suits only a comparison of the two places.", "clean_core": {"period_ang": 8.65, "in_8.65_ang_of_line": {"rings_of_3_4_5_or_7_atoms": {"4": 1}, "atoms_without_their_four_usual_neighbours": {"Te bonded to 3 Zn": 2}}, "shortest_and_longest_bonds_ang": {"Zn–Te": [2.56, 2.75]}, "least_and_greatest_bond_angle_deg": [84, 134]}, "at_the_core": {"ang_from_the_core's_middle": 4.0, "side": "away from the extra half-plane (stretched)", "clean_site's_Voronoi_volume_percent_over_the_crystal's": 3.4, "clean_site's_neighbours": {"Te": 4}, "nearest_atoms": "4 Te at 2.79–2.94 Å", "ang_off_its_site": 0.12, "host_atoms_that_moved_over_0.3_bonds": 0, "Lowdin_charge_e": 0.99, "moment_added_to_the_cell_muB": 0.0, "atoms": ["Hg 0.00 0.00 0.00", "Te 1.30 -0.76 -2.35", "Te 1.43 -0.74 2.34", "Te -2.76 -0.66 -0.27", "Te 0.00 2.94 -0.02", "Te -0.50 -4.16 -0.51", "Zn 3.81 0.15 -2.00", "Zn 0.00 0.26 4.31", "Zn -3.89 0.31 1.91", "Zn 0.68 -3.40 -2.66", "Zn 0.00 0.26 -4.43", "Zn -2.92 -3.31 -0.64", "Zn 2.50 3.78 0.10", "Zn -1.26 3.82 2.10", "Zn 3.87 0.24 2.36", "Zn -1.25 3.80 -2.20", "Zn -3.87 0.31 -2.45", "Zn 1.86 -3.41 2.64"]}, "in_the_perfect_crystal": {"nearest_atoms": "4 Te at 2.80 Å", "ang_off_its_site": 0.0, "host_atoms_that_moved_over_0.3_bonds": 0, "Lowdin_charge_e": 1.01, "moment_added_to_the_cell_muB": 0.0, "relaxation_volume_from_the_cell's_pressure_ang3": 12.2, "atoms": ["Hg 0.00 0.00 0.00", "Te 1.32 -0.94 2.28", "Te 1.32 -0.94 -2.29", "Te 0.00 2.80 0.00", "Te -2.64 -0.94 0.00", "Zn 0.00 0.00 4.36", "Zn 0.00 0.00 -4.36", "Zn 2.52 3.56 0.00", "Zn -1.26 3.57 2.19", "Zn -1.26 3.57 -2.19", "Zn -3.78 0.00 2.18", "Zn -3.78 0.00 -2.18", "Zn 3.79 0.00 -2.18", "Zn 3.79 0.00 2.18", "Zn -2.52 -3.57 0.00", "Zn 1.26 -3.57 -2.18", "Zn 1.26 -3.57 2.18"]}}, "run_times": ["r²SCAN relaxation of the host alone in the dipole's cell, with a search for lower electronic states, in our DFT code (576 atoms): 57 s on one H100.", "a search of a defect's sites and shapes, with the learned potential PET-MAD, 2 runs (576 atoms): 201 to 315 s each on 16 vCPUs (AMD EPYC 9755).", "r²SCAN relaxation of the defect in the dipole's cell, with a search for lower electronic states, in our DFT code, 26 runs (576 atoms): 55 to 343 s each on one H100.", "relaxations with a learned potential, and not DFT, 9 runs (576 atoms): 2 to 8 s each on one shared H100.", "r²SCAN relaxation of the host after the guest has left, in the dipole's cell, with a search for lower electronic states, in our DFT code, 6 runs (576 atoms): 71 to 97 s each on one H100.", "HSE06 single point of the defect in the dipole's cell, with a search for lower electronic states, in our DFT code, 5 runs (576 atoms): 125 to 155 s each on one H100.", "HSE06 single point of the host alone in the dipole's cell, with a search for lower electronic states, in our DFT code (576 atoms): 124 s on one H100.", "r²SCAN relaxation of carriers that the clean core traps, in the dipole's cell, with a search for lower electronic states, in our DFT code, 7 runs (576 atoms): 152 to 400 s each on one H100.", "HSE06 single point of carriers that the clean core traps, in the dipole's cell, with a search for lower electronic states, in our DFT code, 2 runs (576 atoms): 153 to 161 s each on one H100.", "dielectric-dependent r²SCAN hybrid single point of the defect in the dipole's cell, with a search for lower electronic states, in our DFT code (576 atoms): 186 s on one H100.", "dielectric-dependent r²SCAN hybrid single point of the host alone in the dipole's cell, with a search for lower electronic states, in our DFT code (576 atoms): 190 s on one H100.", "r²SCAN relaxation of the host alone in the perfect supercell, with a search for lower electronic states, in our DFT code (576 atoms): 49 s on one H100.", "r²SCAN relaxation of the defect in the perfect supercell, with a search for lower electronic states, in our DFT code, 7 runs (576 atoms): 54 to 127 s each on one H100.", "HSE06 single point of the defect in the perfect supercell, with a search for lower electronic states, in our DFT code, 2 runs (576 atoms): 142 to 152 s each on one H100.", "HSE06 single point of the host alone in the perfect supercell, with a search for lower electronic states, in our DFT code (576 atoms): 127 s on one H100.", "dielectric-dependent r²SCAN hybrid single point of the defect in the perfect supercell, with a search for lower electronic states, in our DFT code (576 atoms): 185 s on one H100.", "dielectric-dependent r²SCAN hybrid single point of the host alone in the perfect supercell, with a search for lower electronic states, in our DFT code (576 atoms): 191 s on one H100."]}